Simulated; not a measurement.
{"formula": "Ba2AgCuTe2F2", "space_group": "P-4m2", "property": "effective masses", "method": {"name": "r²SCAN without spin–orbit coupling or phonons, as the bare bands' conductivity masses, averaged over each edge's carriers at 300 K", "program": "The DFT code and BoltzTraP2 26.3.1", "known_error": "In our tests against HSE06 with spin–orbit coupling, r²SCAN's mean masses were 8% off for the electrons of 12 semiconductors and 13% off for the holes of nine, which were mostly too light."}, "notes": ["A carrier's mass is the harmonic mean over directions.", "The distance to the next band is the least at one k-point, among the states within 0.1 eV of the edge.", "Spin–orbit coupling on its heavy atoms can change the masses markedly.", "Spin–orbit coupling splits a degenerate valence top, and can make the holes' density-of-states mass lighter.", "Values are capped at 50 mₑ. A heavier mass is only rough, and the interpolation's noise can make it far too light.", "The remaining notes are on the crystal's structure and ground state.", "r²SCAN puts Cu's and Ag's filled d levels too high, so such a compound's gap is typically 0.6 to 1.1 eV too narrow, and can close.", "With spin–orbit coupling a gap in r²SCAN is usually too narrow, so it needn't be nearer the real one than the gap without."], "values": {"electron_mass_mₑ": 0.36, "electron_masses_by_direction_mₑ": {"in the ab plane": 0.27, "along c": 1.1}, "electron_density_of_states_mass_mₑ": 0.42, "effective_density_of_conduction_states_at_300_K_per_cm3": 6.9e+18, "conduction_bottom_at": "Γ", "distance_to_the_next_conduction_band_eV": 0.41, "hole_mass_mₑ": 0.77, "hole_masses_by_direction_mₑ": {"in the ab plane": 0.52, "along c": "over 50"}, "hole_density_of_states_mass_mₑ": 2.8, "effective_density_of_valence_states_at_300_K_per_cm3": 1.2e+20, "valence_top_at": "Γ", "distance_to_the_next_valence_band_eV": 0.0}, "structure": {"cell": {"a": 4.499, "c": 9.533}, "sites": [["Ag", "1a", 0, 0, 0], ["Ba", "2g", 0, 0.5, 0.3493], ["Cu", "1b", 0.5, 0.5, 0], ["Te", "2g", 0, 0.5, 0.826], ["F", "1c", 0.5, 0.5, 0.5], ["F", "1d", 0, 0, 0.5]], "relaxed_in": "r²SCAN", "starting_structure": "a calculated one from the Open Quantum Materials Database"}, "ground_state": {"method": "r²SCAN", "program": "dft", "energy_above_hull_meV_per_atom": 22, "magnetic_order": "none"}, "notes_on_the_results": {"notes": ["Holes, whose edge lies at Γ: 0.52 mₑ in the ab plane and 80 along c, with a harmonic mean of 0.77. Their density-of-states mass, with all bands and valleys, is 2.83 mₑ. Two bands meet at the edge, to within 5 meV."]}, "run_times": {"this_property": ["r²SCAN single point with band energies, 3 runs (8 atoms, 75 k-points): from 8 s (bands at 1 k-point) to 23 s (bands at 81 k-points) on 4 vCPUs (AMD EPYC), summing to 47 s.", "r²SCAN single point with band energies, 4 runs (8 atoms, 75 k-points): from 12 s (bands at 204 k-points) to 15 s (bands at 320 k-points) on 16 vCPUs (AMD EPYC), summing to 54 s.", "BoltzTraP2, band interpolation and Boltzmann transport (8 atoms, 4 bands, 553 irreducible k-points): 15 s on 4 vCPUs (Intel Xeon).", "Together these used 19 vCPU-minutes."]}}